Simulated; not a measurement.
{"formula": "Sr5CaBi4", "space_group": "C2/m", "property": "electric field gradients and quadrupole couplings", "method": {"name": "r²SCAN+rVV10", "program": "dft", "known_error": "In our tests on 74 crystals, 83 quadrupole couplings of various elements lay typically 10% from the measured ones, and within 25% four times in five, though small ones can be far off."}, "notes": ["The gradients are for atoms at rest. Vzz is the tensor's principal value of largest size. A coupling is the size of eQVzz/h, for the isotope's tabulated quadrupole moment Q (Stone, IAEA, INDC(NDS)-0833, 2021, and for Bi arXiv:2503.19488). A site's number counts its element's sites in the structure's order. The gradients are calculated with harder PAW data than usual, which can change the gradients at elements other than Bi by about a tenth.", "Spin–orbit coupling is left out, which can move the gradients at and beside Bi. In our tests it moved some heavy elements' by next to nothing, and Bi's in Bi₂Se₃ by over half.", "The remaining notes are on the crystal's structure and ground state.", "The ground state's two gaps alone don't show whether spin–orbit coupling has inverted the bands."], "caution": "Some of these results are doubtful; see the notes after them.", "values": {"sites": {"Sr1": {"Vzz_1e21_V_per_m2": 6.85, "asymmetry": 0.45, "isotope": "87Sr", "quadrupole_coupling_size_MHz": 50.5, "highest_NQR_line_MHz": 8.28}, "Sr2": {"Vzz_1e21_V_per_m2": -2.78, "asymmetry": 0.34, "isotope": "87Sr", "quadrupole_coupling_size_MHz": 20.5, "highest_NQR_line_MHz": 3.39}, "Sr3": {"Vzz_1e21_V_per_m2": 2.36, "asymmetry": 0.84, "isotope": "87Sr", "quadrupole_coupling_size_MHz": 17.4, "highest_NQR_line_MHz": 2.73}, "Ca": {"Vzz_1e21_V_per_m2": 4.08, "asymmetry": 0.43, "isotope": "43Ca", "quadrupole_coupling_size_MHz": 4.02, "highest_NQR_line_MHz": 0.845}, "Bi1": {"Vzz_1e21_V_per_m2": -19.1, "asymmetry": 0.21, "Vzz_axis": "along b", "isotope": "209Bi", "quadrupole_coupling_size_MHz": 195, "highest_NQR_line_MHz": 32.4}, "Bi2": {"Vzz_1e21_V_per_m2": -22.3, "asymmetry": 0.56, "Vzz_axis": "at 43° to its shortest bond (to Sr)", "isotope": "209Bi", "quadrupole_coupling_size_MHz": 227, "highest_NQR_line_MHz": 36.9}}}, "structure": {"cell": {"a": 17.877, "b": 5.36, "c": 8.289, "beta": 91.76}, "sites": [["Sr", "2a", 0, 0, 0], ["Sr", "4i", 0.3382, 0, 0.9928], ["Sr", "4i", 0.3425, 0, 0.516], ["Ca", "2c", 0, 0, 0.5], ["Bi", "4i", 0.1885, 0, 0.2481], ["Bi", "4i", 0.4813, 0, 0.2562]], "relaxed_in": "r²SCAN+rVV10", "starting_structure": "a calculated one from the Alexandria database"}, "ground_state": {"method": "r²SCAN+rVV10", "program": "dft", "energy_above_hull_meV_per_atom": 89, "magnetic_order": "none"}, "notes_on_the_results": {"notes": ["By Löwdin's projections, Bi1's p orbital along the axis of Vzz holds 1.39 electrons, and the two across it 1.35 each on average; Bi2's p orbital along the axis of Vzz holds 1.36 electrons, and the two across it 1.34 each on average. These counts move charge from anions to cations, so they compare only between sites with like neighbours, and to about 0.03 electron. In our tests an imbalance of under 0.2 electron followed the gradient poorly.", "At Sr1, Sr2, Sr3 and Ca, a coarser mesh of k-points may change the gradient by up to a quarter, or by 0.04 × 10²¹ V/m² where it is small.", "Where the asymmetry is near 1, Vzz's sign and axis say little.", "The remaining notes are on the crystal's structure and ground state.", "The ground state's bands, in r²SCAN+rVV10, touch or overlap only slightly, and that functional can close a real gap."]}, "run_times": {"this_property": ["r²SCAN+rVV10 single point with electric field gradients, 2 runs (10 atoms, 800 eV cutoff): 66 s (480 k-points) and 1.8 min (1,050 k-points) on 16 vCPUs (AMD EPYC).", "r²SCAN+rVV10 single point (10 atoms, 216 k-points): 20 s on 16 vCPUs (AMD EPYC).", "Together these used 52 vCPU-minutes."]}}